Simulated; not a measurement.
{"formula": "LaNiO2", "space_group": "P4/mmm", "property": "formation and cohesive energy", "units": {"formation energy": "eV per atom", "cohesive energy": "eV per atom"}, "notes": ["These energies are for 0 K, without zero-point motion, and without spin–orbit coupling unless their method names it.", "The starting structure is a calculated one from the Materials Project, with 4 atoms in the primitive cell.", "The ground states with a U are in r²SCAN+U (U = 2.4 eV on Ni) and PBE+U (U = 6.2 eV on Ni).", "Each ground state has the lowest of a few collinear magnetic orders, which needn't be the real crystal's.", "A method without structure_from relaxed the crystal itself. Its time sums all of its runs on this crystal, with any search of magnetic orders. A method with structure_from starts from that ground state, whose runs its time leaves out, and so does one with relaxed_again_from, which then relaxes the crystal by its own method. Runs on elements and free atoms, which many crystals share, are mostly left out too. Machines differ, so like runs' times can differ severalfold. K-points are counted before symmetry."], "notes_on_several_methods": [{"methods": ["LDA", "BLYP", "PBE", "PBEsol", "revPBE", "RPBE", "BEEF-vdW", "optB86b-vdW", "optB88-vdW", "PBE+D3", "revPBE+D3", "rVV10", "vdW-DF-cx", "vdW-DF2", "vdW-DF3-opt2", "LAK", "MS2", "revTPSS", "r²SCAN", "r²SCAN+D3", "r²SCAN+D4", "r²SCAN+rVV10"], "note": "The ground state's runs didn't search the filling of the open d or f shell, so a state of lower energy, perhaps with a gap, may have been missed."}, {"methods": ["B3LYP", "HSE06", "HSE06+D3", "HSEsol", "PBE0", "r²SCAN0", "r²SCANh"], "note": "Elemental Ni's magnetic order and energy are in doubt, since its d orbitals have several states. In our tests in HSE06, a ferromagnet of lower symmetry lay 0.05 eV per atom below the cubic one that was compared."}], "calculated": {"the local density approximation": [{"method": "LDA", "program": "our DFT code", "notes": ["Its PAW files were made for PBE, and in tests two programs' LDA formation energies typically differed by 0.01 eV per atom, and by 0.02 in oxides."], "values": {"formation energy": -2.469}, "magnetic_order": "antiferromagnetic, undecided", "vCPU_hours": 0.97, "longest_run": "Our DFT code, LDA relaxation (8 atoms, 10×10×10 k-mesh, spin-polarised, 5 steps): 76 s on 16 vCPUs (AMD EPYC)"}], "GGAs": [{"method": "BLYP", "program": "our DFT code", "values": {"formation energy": -2.262}, "magnetic_order": "antiferromagnetic", "vCPU_hours": 0.5, "longest_run": "Our DFT code, BLYP single point (8 atoms, 1,944 k-points, spin-polarised): 34 s on 4 vCPUs (Intel Xeon)"}, {"method": "PBE", "program": "our DFT code", "values": {"formation energy": -2.153}, "magnetic_order": "antiferromagnetic", "vCPU_hours": 0.44, "longest_run": "Our DFT code, PBE single point with band energies (8 atoms, 800 k-points, bands at 213 k-points, spin-polarised): 35 s on 16 vCPUs (Intel Xeon)"}, {"method": "PBEsol", "program": "our DFT code", "values": {"formation energy": -2.239}, "magnetic_order": "antiferromagnetic", "vCPU_hours": 0.44, "longest_run": "Our DFT code, PBEsol relaxation (4 atoms, 686 k-points, spin-polarised, 6 steps): 22 s on 4 vCPUs (Intel Xeon)"}, {"method": "revPBE", "program": "our DFT code", "values": {"formation energy": -2.016}, "magnetic_order": "antiferromagnetic", "vCPU_hours": 0.84, "longest_run": "Our DFT code, revPBE single point with band energies (8 atoms, 1,944 k-points, bands at 641 k-points, spin-polarised): 40 s on 16 vCPUs (Intel Xeon)"}, {"method": "RPBE", "program": "our DFT code", "values": {"formation energy": -2.001}, "magnetic_order": "antiferromagnetic", "vCPU_hours": 0.75, "longest_run": "Our DFT code, RPBE single point with band energies (8 atoms, 1,944 k-points, bands at 194 k-points, spin-polarised): 43 s on 16 vCPUs (Intel Xeon)"}], "GGAs with dispersion forces": [{"method": "BEEF-vdW", "program": "VASP 6.6.1", "values": {"formation energy": -2.198}, "magnetic_order": "antiferromagnetic"}, {"method": "optB86b-vdW", "program": "VASP 6.6.1", "values": {"formation energy": -2.351}, "magnetic_order": "antiferromagnetic"}, {"method": "optB88-vdW", "program": "VASP 6.6.1", "values": {"formation energy": -2.427}, "magnetic_order": "antiferromagnetic"}, {"method": "PBE+D3", "program": "our DFT code", "values": {"formation energy": -2.215}, "magnetic_order": "antiferromagnetic", "vCPU_hours": 0.84, "longest_run": "Our DFT code, PBE+D3 relaxation (4 atoms, 4,056 k-points, spin-polarised, 5 steps): 31 s on 16 vCPUs (Intel Xeon)"}, {"method": "revPBE+D3", "program": "our DFT code", "values": {"formation energy": -2.13}, "magnetic_order": "antiferromagnetic", "vCPU_hours": 0.54, "longest_run": "Our DFT code, revPBE+D3 relaxation (4 atoms, 686 k-points, spin-polarised, 9 steps): 29 s on 4 vCPUs (Intel Xeon)"}, {"method": "rVV10", "program": "VASP 6.6.1", "values": {"formation energy": -2.354}, "magnetic_order": "antiferromagnetic"}, {"method": "vdW-DF-cx", "program": "VASP 6.6.1", "values": {"formation energy": -2.306}, "magnetic_order": "antiferromagnetic"}, {"method": "vdW-DF2", "program": "VASP 6.6.1", "values": {"formation energy": -2.469}, "magnetic_order": "antiferromagnetic"}, {"method": "vdW-DF3-opt2", "program": "VASP 6.6.1", "values": {"formation energy": -2.375}, "magnetic_order": "antiferromagnetic"}], "meta-GGAs": [{"method": "LAK", "program": "VASP 6.6.1", "values": {"formation energy": -2.488}, "magnetic_order": "antiferromagnetic", "notes_on_the_results": {"notes": ["Its formation energy is from double hcp La (space group P6_3/mmc, antiferromagnetic in LAK, unlike the real metal), ferromagnetic fcc Ni (space group Fm-3m) and O₂ molecules."]}}, {"method": "MS2", "program": "VASP 6.6.1", "notes": ["In our tests on magnetic metals, MS2's runs in VASP on one structure settled in states up to 0.17 eV per atom apart."], "values": {"formation energy": -2.318}, "magnetic_order": "antiferromagnetic"}, {"method": "revTPSS", "program": "VASP 6.6.1", "notes": ["In our tests this functional took one or more elements, which it isn't run on, to energies that seem too low by over 0.1 eV per atom. A compound could do the same."], "values": {"formation energy": -2.208}, "magnetic_order": "antiferromagnetic"}, {"method": "r²SCAN", "program": "our DFT code", "values": {"formation energy": -2.452, "cohesive energy": 6.02}, "magnetic_order": "antiferromagnetic", "vCPU_hours": 0.55, "H100_GPU_hours": 0.00098, "longest_run": "Our DFT code, r²SCAN single point (8 atoms, 882 k-points, spin-polarised): 38 s on 4 vCPUs (Intel Xeon)"}, {"method": "r²SCAN", "program": "VASP 6.6.1", "values": {"formation energy": -2.462, "cohesive energy": 6.01}, "magnetic_order": "antiferromagnetic"}, {"method": "r²SCAN+D3", "program": "our DFT code", "values": {"formation energy": -2.484}, "magnetic_order": "antiferromagnetic", "vCPU_hours": 0.45, "longest_run": "Our DFT code, r²SCAN+D3 relaxation (4 atoms, 686 k-points, spin-polarised, 6 steps): 24 s on 4 vCPUs (Intel Xeon)"}, {"method": "r²SCAN+D4", "program": "our DFT code", "values": {"formation energy": -2.494}, "magnetic_order": "antiferromagnetic", "vCPU_hours": 0.44, "longest_run": "Our DFT code, r²SCAN+D4 single point with band energies (8 atoms, 882 k-points, bands at 24 k-points, spin-polarised): 23 s on 4 vCPUs (Intel Xeon)"}, {"method": "r²SCAN+rVV10", "program": "our DFT code", "values": {"formation energy": -2.507, "cohesive energy": 6.22}, "magnetic_order": "antiferromagnetic", "vCPU_hours": 0.61, "longest_run": "Our DFT code, r²SCAN+rVV10 single point with band energies (8 atoms, 882 k-points, bands at 635 k-points, spin-polarised): 40 s on 16 vCPUs (Intel Xeon)"}], "functionals with a Hubbard U": [{"method": "PBE+U", "program": "our DFT code", "is_fitted_to_such_measurements": true, "notes": ["The reference energies of O₂, F₂, Cl₂ and each metal with a U, and most values of U, were fitted to measured formation enthalpies, which may have included this crystal's."], "values": {"formation energy": -2.387}, "magnetic_order": "antiferromagnetic", "vCPU_hours": 0.65, "longest_run": "Our DFT code, PBE+U single point with band energies (8 atoms, 2,000 k-points, bands at 107 k-points, spin-polarised): 35 s on 16 vCPUs (AMD EPYC)"}, {"method": "r²SCAN+U", "program": "our DFT code", "is_fitted_to_such_measurements": true, "notes": ["The reference energies of O₂, F₂, Cl₂ and each metal with a U, and most values of U, were fitted to measured formation enthalpies, which may have included this crystal's."], "values": {"formation energy": -2.436}, "magnetic_order": "antiferromagnetic", "vCPU_hours": 0.42, "longest_run": "Our DFT code, r²SCAN+U relaxation (8 atoms, 882 k-points, spin-polarised, 5 steps): 56 s on 4 vCPUs (Intel Xeon Platinum 8175M)"}], "hybrid functionals": [{"method": "B3LYP", "program": "our DFT code", "values": {"formation energy": -2.564}, "magnetic_order": "antiferromagnetic, undecided", "vCPU_hours": 14, "H100_GPU_hours": 0.00098, "longest_run": "Our DFT code, B3LYP relaxation (4 atoms, 432 k-points, spin-polarised, 6 steps): 18 min on 16 vCPUs (Intel Xeon)"}, {"method": "HSE06", "program": "our DFT code", "values": {"formation energy": -2.457}, "magnetic_order": "antiferromagnetic, undecided", "vCPU_hours": 9.3, "H100_GPU_hours": 0.00098, "longest_run": "Our DFT code, HSE06 single point (8 atoms, 216 k-points, spin-polarised): 11 min on 16 vCPUs (AMD EPYC)", "notes_on_the_results": {"notes": ["Its formation energy is from double hcp La (space group P6_3/mmc), fcc Ni (space group Fm-3m, antiferromagnetic in the lowest state that our search found in HSE06, unlike the real metal) and O₂ molecules."]}}, {"method": "HSE06+D3", "program": "our DFT code", "values": {"formation energy": -2.535}, "magnetic_order": "antiferromagnetic, undecided", "vCPU_hours": 7.8, "longest_run": "Our DFT code, HSE06+D3 relaxation (8 atoms, 216 k-points, spin-polarised, 7 steps): 8.3 min on 16 vCPUs (AMD EPYC)"}, {"method": "HSEsol", "program": "our DFT code", "values": {"formation energy": -2.532}, "magnetic_order": "antiferromagnetic, undecided", "vCPU_hours": 8.5, "H100_GPU_hours": 0.00098, "longest_run": "Our DFT code, HSEsol relaxation (8 atoms, 216 k-points, spin-polarised, 7 steps): 13 min on 16 vCPUs (Intel Xeon)"}, {"method": "PBE0", "program": "our DFT code", "values": {"formation energy": -2.488}, "magnetic_order": "antiferromagnetic, undecided", "vCPU_hours": 7.1, "H100_GPU_hours": 0.00098, "longest_run": "Our DFT code, PBE0 relaxation (4 atoms, 432 k-points, spin-polarised, 6 steps): 8.4 min on 16 vCPUs (Intel Xeon)", "notes_on_the_results": {"notes": ["Its formation energy is from double hcp La (space group P6_3/mmc), fcc Ni (space group Fm-3m, antiferromagnetic in the lowest state that our search found in PBE0, unlike the real metal) and O₂ molecules."]}}, {"method": "r²SCAN0", "program": "our DFT code", "values": {"formation energy": -2.7}, "magnetic_order": "antiferromagnetic", "vCPU_hours": 14, "H100_GPU_hours": 0.00098, "longest_run": "Our DFT code, r²SCAN0 relaxation (8 atoms, 216 k-points, spin-polarised, 5 steps): 14 min on 16 vCPUs (Intel Xeon)", "notes_on_the_results": {"notes": ["Its formation energy is from double hcp La (space group P6_3/mmc), fcc Ni (space group Fm-3m, antiferromagnetic in the lowest state that our search found in r²SCAN0, unlike the real metal) and O₂ molecules."]}}, {"method": "r²SCANh", "program": "our DFT code", "values": {"formation energy": -2.56}, "magnetic_order": "ferrimagnetic", "vCPU_hours": 12, "H100_GPU_hours": 0.00098, "longest_run": "Our DFT code, r²SCANh relaxation (8 atoms, 216 k-points, spin-polarised, 6 steps): 14 min on 16 vCPUs (Intel Xeon)", "notes_on_the_results": {"notes": ["Its ground state is ferrimagnetic by opposed spins, unequal in size or number, on sites that are all alike in the starting structure."]}}]}, "without_a_value": [{"methods": ["OFR2 in VASP"], "why": "Our set-up doesn't run it."}, {"methods": ["SCAN in VASP"], "why": "Our set-up doesn't run it."}, {"methods": ["AM05 in VASP", "rev-vdW-DF2 in VASP"], "why": "It gave no result. The electrons settled in another state when the bands were calculated."}]}